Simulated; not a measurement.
{"formula": "AcFeSbO6", "space_group": "P-31c", "property": "phonon spectrum", "method": {"name": "harmonic phonons by finite displacements in r²SCAN+U", "program": "Our DFT code for the forces and phonopy 4.13 for the interpolation, with our own scripts for the force constants and sums", "known_error": "In our tests of r²SCAN, 11 of 136 crystals with a measured structure had an imaginary mode, and in 7 crystals whose lowest mode was at 20i to 73i cm⁻¹, VASP's lay within 9 cm⁻¹ of it."}, "notes": ["The force constants are from frozen waves at 6 distinct wavevectors, on a superlattice that is at least 10 Å across.", "Its magnetic state has less symmetry than its space group, as has any distortion that comes with it, which can split modes, and where it makes two kinds of one named point, the softer is listed.", "The LO–TO splitting is from Born charges and ε∞ found by perturbation theory in our DFT code with PBEsol+U, on the crystal as relaxed in PBEsol+U, with a U of 3.5 eV on Fe, so the longitudinal modes and the highest frequency are less sure than the rest.", "The optical frequencies at Γ are without the shift of the longitudinal modes.", "The zone's boundary is listed only where a wave doubles the cell.", "The dispersion's lines are in the reciprocal axes of the conventional cell, and run from Γ up to the wave that doubles the primitive cell. A point with * is interpolated, which is least sure for the lowest branches, and can make a real mode imaginary. At ζ = 0 the longitudinal modes have their shift for that direction. The moments make some equivalent directions unlike. Each line is only one of those, and its indices don't say which.", "A negative frequency is an imaginary one.", "The vibrations are calculated without spin–orbit coupling, which can shift them with such heavy atoms.", "The remaining notes are on the crystal's structure and ground state.", "In our tests on oxides, the gap in r²SCAN with a U missed measured ones by 0.5 eV on average, and was about as often too wide as too narrow.", "r²SCAN+U can choose the wrong magnetic order, or give one to a crystal that really has none."], "caution": "Some of these results are doubtful; see the notes after them.", "values": {"has_imaginary_modes": true, "most_imaginary_frequency_cm-1": -34, "most_imaginary_at": "M", "highest_frequency_cm-1": 700, "optical_frequencies_at_gamma_cm-1": [72, 73, 80, 81, 100, 100, 111, 122, 140, 159, 167, 177, 194, 199, 211, 213, 239, 257, 269, 279, 281, 291, 299, 317, 324, 337, 347, 376, 387, 392, 393, 398, 417, 499, 504, 508, 517, 518, 538, 544, 564, 578, 579, 586, 638, 644, 647, 649, 683, 685, 691], "highest_longitudinal_frequency_at_gamma_cm-1": 693, "frequencies_at_zone_boundary_cm-1": {"M": [-34, 48, 51, 68, 78, 86, 95, 95, 115, 121, 141, 142, 190, 190, 202, 207, 209, 218, 247, 249, 252, 256, 275, 275, 285, 286, 308, 320, 324, 328, 355, 367, 404, 416, 446, 455, 516, 517, 521, 537, 538, 560, 561, 565, 578, 579, 588, 597, 630, 647, 656, 675, 680, 699], "L": [34, 34, 62, 62, 78, 78, 94, 94, 119, 119, 141, 141, 193, 193, 198, 198, 217, 217, 248, 248, 253, 253, 275, 275, 287, 287, 313, 313, 327, 327, 360, 360, 411, 411, 452, 452, 517, 517, 527, 527, 544, 544, 563, 563, 582, 582, 593, 593, 639, 639, 664, 664, 691, 691], "A": [43, 43, 43, 43, 75, 75, 93, 93, 98, 98, 147, 147, 165, 165, 186, 186, 204, 204, 227, 227, 268, 268, 286, 286, 292, 292, 323, 323, 341, 341, 387, 387, 393, 393, 408, 408, 502, 502, 512, 512, 528, 528, 563, 563, 582, 582, 638, 638, 645, 645, 677, 677, 690, 690]}, "dispersion_cm-1": {"(ζ, 0, 0)": {"ζ = 0": [0, 0, 0, 72, 73, 80, 81, 100, 111, 120, 122, 140, 159, 167, 177, 199, 200, 211, 213, 239, 257, 273, 281, 287, 291, 299, 317, 324, 346, 347, 376, 392, 393, 398, 401, 417, 504, 507, 508, 517, 538, 544, 564, 578, 578, 586, 611, 641, 644, 647, 649, 683, 692, 693], "ζ = 1/4*": [32, 46, 63, 68, 82, 84, 90, 92, 104, 110, 135, 149, 152, 154, 178, 196, 205, 217, 246, 258, 264, 270, 274, 281, 304, 305, 308, 312, 323, 329, 375, 381, 397, 414, 428, 435, 507, 514, 516, 520, 542, 552, 565, 572, 576, 578, 607, 610, 635, 649, 653, 680, 683, 697], "ζ = 1/2": [-34, 48, 51, 68, 78, 86, 95, 95, 115, 121, 141, 142, 190, 190, 202, 207, 209, 218, 247, 249, 252, 256, 275, 275, 285, 286, 308, 320, 324, 328, 355, 367, 404, 416, 446, 455, 516, 517, 521, 537, 538, 560, 561, 565, 578, 579, 588, 597, 630, 647, 656, 675, 680, 699]}, "(ζ, ζ, 0)": {"ζ = 0": [0, 0, 0, 72, 73, 80, 81, 100, 111, 115, 122, 140, 159, 167, 180, 197, 199, 213, 229, 239, 257, 273, 281, 286, 291, 299, 319, 324, 344, 347, 379, 391, 392, 398, 408, 417, 504, 506, 508, 517, 538, 541, 564, 578, 579, 586, 607, 639, 644, 649, 650, 683, 691, 691], "ζ = 1/3*": [50, 50, 64, 68, 93, 97, 105, 113, 124, 129, 135, 136, 180, 187, 194, 200, 214, 215, 228, 239, 244, 251, 274, 281, 301, 309, 319, 323, 332, 345, 383, 395, 401, 416, 447, 448, 506, 509, 539, 542, 542, 558, 561, 563, 567, 575, 578, 590, 640, 642, 659, 678, 681, 694], "ζ = 1/2": [23, 46, 65, 74, 77, 81, 91, 92, 123, 125, 147, 152, 192, 193, 201, 210, 215, 217, 237, 240, 253, 254, 269, 269, 277, 283, 337, 344, 351, 356, 381, 401, 408, 425, 433, 433, 505, 519, 524, 534, 546, 549, 561, 566, 569, 574, 579, 606, 634, 651, 652, 681, 683, 691]}, "(0, 0, ζ)": {"ζ = 0": [0, 0, 0, 72, 73, 80, 81, 100, 103, 122, 138, 140, 159, 167, 183, 194, 199, 212, 213, 239, 269, 270, 279, 281, 291, 299, 322, 324, 337, 347, 383, 387, 392, 398, 398, 417, 499, 504, 508, 517, 518, 538, 562, 564, 579, 586, 631, 638, 644, 649, 668, 683, 685, 692], "ζ = 1/4*": [22, 22, 39, 61, 61, 87, 89, 98, 102, 105, 142, 147, 161, 167, 184, 192, 200, 209, 218, 235, 268, 269, 281, 286, 290, 297, 322, 323, 338, 345, 385, 387, 391, 396, 401, 414, 500, 503, 509, 516, 521, 535, 562, 564, 580, 585, 633, 639, 644, 647, 671, 681, 687, 691], "ζ = 1/2": [43, 43, 43, 43, 75, 75, 93, 93, 98, 98, 147, 147, 165, 165, 186, 186, 204, 204, 227, 227, 268, 268, 286, 286, 292, 292, 323, 323, 341, 341, 387, 387, 393, 393, 408, 408, 502, 502, 512, 512, 528, 528, 563, 563, 582, 582, 638, 638, 645, 645, 677, 677, 690, 690]}}, "density_of_states": {"bin_width_cm-1": 40, "percent_of_modes": [1, 8, 9, 5, 6, 6, 9, 6, 6, 4, 5, 2, 5, 8, 8, 3, 6, 4], "percent_imaginary": "<0.1"}, "mean_frequency_cm-1": null, "zero_point_energy_meV_per_atom": null, "vibrational_entropy_J_per_K_mol_atoms": null, "isochoric_heat_capacity_J_per_K_mol_atoms": null}, "structure": {"cell": {"a": 5.207, "c": 10.797}, "sites": [["Fe", "2c", "1/3", "2/3", 0.25], ["Ac", "2b", 0, 0, 0], ["Sb", "2d", "2/3", "1/3", 0.25], ["O", "12i", 0.0044, 0.3826, 0.1474]], "relaxed_in": "r²SCAN+U (U = 2.5 eV on Fe)", "starting_structure": "a calculated one from the Alexandria database"}, "ground_state": {"method": "r²SCAN+U", "program": "our DFT code", "energy_above_hull_meV_per_atom": 37, "magnetic_order": "ferromagnetic"}, "notes_on_the_results": {"notes": ["There are imaginary modes at 1 of the 6 wavevectors that were calculated. The lowest calculated mode is 34i cm⁻¹ at M. It has 58% of its kinetic energy on Ac, 19% on O and 17% on Sb, and moves the atoms mostly perpendicular to c. O moves furthest. So the crystal would distort at 0 K, unless zero-point motion prevents it. Heat can make such a structure stable, which harmonic phonons can't show.", "The sums over the modes don't count as values, since they need every mode to be real. With every imaginary mode taken as a real one of the same size, the sums over the zone give a mean frequency of 349 cm⁻¹, a zero-point energy of 64.8 meV per atom, and at 298 K an entropy of 21.1 and a heat capacity of 19.2 J/(K·mol of atoms). The lowest gap in the spectrum runs from 483 to 495 cm⁻¹.", "The forces are those of its calculated ferromagnetic order at 0 K.", "The remaining notes are on the crystal's structure and ground state.", "A distortion to a lower symmetry strains the crystal by up to 2.7% and shifts atoms by up to 0.10 Å, which is averaged out in the structure that is given."]}, "run_times": {"this_property": ["Our DFT code, r²SCAN+U single point, 134 runs (spin-polarised): from 87 s (18 atoms, 240 k-points) to 18 min (36 atoms, 120 k-points) on 16 vCPUs, summing to 21 h.", "Our DFT code, PBEsol+U single point, 12 runs (18 atoms, spin-polarised): from 17 s (24 k-points, light settings) to 80 s (42 k-points) on 4 vCPUs (Intel Xeon), summing to 10 min.", "Our DFT code, PBEsol+U single point, 2 runs (18 atoms, 192 k-points, spin-polarised): 44 to 60 s each on 16 vCPUs (Intel Xeon).", "Our DFT code, PBEsol+U search for the lowest filling of the orbitals, 2 runs (18 atoms, 12 k-points, spin-polarised, light settings): 25 to 64 s each on 4 vCPUs (Intel Xeon).", "Our DFT code, PBEsol+U relaxation (18 atoms, 75 k-points, spin-polarised, 7 steps): 66 s on 16 vCPUs (AMD EPYC).", "Our DFT code, PBEsol+U single point with band energies, 2 runs (18 atoms, 192 k-points, spin-polarised): 21 s (bands at 10 k-points) and 81 s (bands at 154 k-points) on 16 vCPUs.", "Our DFT code, PBEsol+U DFPT permittivity and Born charges with their ground state (18 atoms, 192 k-points, 864-point k-mesh for the field's response in a reduced basis, spin-polarised): 10 min on 32 vCPUs (Intel Xeon).", "phonopy, phonon spectrum and thermal properties from given force constants (18 atoms): 16 s on 4 vCPUs (Intel Xeon).", "phonopy, phonon density of states from given force constants (18 atoms): 6 s on 4 vCPUs (Intel Xeon).", "phonopy, phonon dispersion from given force constants (18 atoms): 2 s on 4 vCPUs (Intel Xeon).", "Together these used 351 vCPU-hours."]}}